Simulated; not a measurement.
{"formula": "NbV2B6", "space_group": "P6/mmm", "property": "relaxed structure and formation energy", "method": {"name": "r²SCAN", "program": "dft", "known_error": "On alloys and other crystals with few anions or none in our tests, it missed measured formation enthalpies by 0.05 eV per atom and volumes by 1.5% on average. Its competing phases and elements may have used any of our builds. Put on one zero, their energies agreed within 0.13 meV per atom in nine of ten, but about one magnetic run in fifty ended in another state."}, "notes": ["A learned potential took the relaxation's first steps, and DFT finished it. No distortion of lower symmetry was looked for, except any that an order of spins or orbitals brings, so the crystal may be unstable against one.", "The hull is built from a list of measured and predicted phases of these elements, in the same method. Most of those were relaxed by a learned potential and then loosely by DFT, which in a few left the potential's cell as it was.", "In our tests the cohesive energies of 22 transition metals missed by 0.4 eV per atom on average, and a compound carries its elements' errors in proportion.", "The states at the Fermi level are averaged over about 0.1 eV.", "The formation energy is relative to bcc Nb, bcc V and α-rhombohedral B.", "Our list of phases has no other structure of this formula, so none was compared."], "values": {"formation_energy_eV_per_atom": -0.738, "energy_above_hull_meV_per_atom": 32, "cohesive_energy_eV_per_atom": 6.62, "band_gap_eV": 0.0, "states_at_fermi_level_per_eV_per_atom": 0.41, "unenhanced_sommerfeld_coefficient_mJ_per_K2_per_mol_of_atoms": 0.97, "density_g_per_cm3": 5.76, "volume_Å3_per_atom": 8.31, "magnetic_order": "none", "dimensions_of_bonding": 3, "is_polar": false, "nearest_neighbours_Å": {"B–B": 1.7, "V–B": 2.34, "Nb–B": 2.37}, "neighbours": {"Nb": "12 B at 2.37 Å, 6 V at 3.03 Å and 2 Nb at 3.13 Å", "V": "12 B at 2.34 Å, 3 Nb at 3.03 Å and 5 V (3 at 3.03 and 2 at 3.13 Å)", "B": "3 B (1 at 1.70 and 2 at 1.77 Å), 4 V at 2.34 Å and 2 Nb at 2.37 Å"}, "lowest_mixture_of_other_formulas": [{"formula": "VB2", "space_group": "P6/mmm", "share_of_atoms": 0.4, "formation_energy_eV_per_atom": -0.774, "structure_is_from": "the Materials Project"}, {"formula": "Nb5B12", "space_group": "R-3m", "share_of_atoms": 0.378, "formation_energy_eV_per_atom": -0.719, "structure_is_from": "our own calculations"}, {"formula": "V2B3", "space_group": "Cmcm", "share_of_atoms": 0.222, "formation_energy_eV_per_atom": -0.848, "structure_is_from": "the Materials Project"}], "energy_above_that_mixture_meV_per_atom": 32}, "structure": {"cell": {"a": 5.249, "c": 3.135}, "sites": [["Nb", "1a", 0, 0, 0], ["V", "2c", "1/3", "2/3", 0], ["B", "6k", 0.338, 0, 0.5]], "relaxed_in": "r²SCAN", "before_relaxation": {"source": "a calculated one from the Alexandria database", "space_group": "P6/mmm", "cell": {"a": 5.273, "c": 3.149}, "sites": [["Nb", "1a", 0, 0, 0], ["V", "2c", "1/3", "2/3", 0], ["B", "6k", 0.3381, 0, 0.5]]}}, "notes_on_the_results": {"notes": ["The relaxed crystal is itself among the listed phases, one from Alexandria.", "No lower state came from starting with parallel or opposed spins."]}, "run_times": {"relaxation_and_ground_state": ["The learned potential PET-OMat, first guess at the structure, which DFT may not use (9 atoms): 8 s on 4 vCPUs (AMD EPYC).", "r²SCAN single point, 12 runs: from 6 s (9 atoms, 539 k-points, light settings) to 17 s (18 atoms, 294 k-points, spin-polarised, light settings) on 4 vCPUs (AMD EPYC), summing to 1.8 min.", "r²SCAN single point, 2 runs (18 atoms, spin-polarised, light settings): 10 s (264 k-points) and 10 s (288 k-points) on 16 vCPUs (AMD EPYC).", "r²SCAN relaxation (9 atoms, 588 k-points, 5 steps): 11 s on 4 vCPUs (AMD EPYC).", "r²SCAN single point with band energies (9 atoms, 832 k-points, bands at 255 k-points): 9 s on 4 vCPUs (AMD EPYC).", "Together these used 14 vCPU-minutes."]}}